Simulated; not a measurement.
{"material": "amorphous SiO₂/largely crystalline HfO₂ with an oxide layer of Ag, at 10.9×10¹⁴ cations/cm²", "family": "thinner and thicker dipole layers between amorphous silica and largely crystalline hafnia", "design": {"dopant": "Ag", "codopant": null, "share": 50, "cations": 12}, "added_cations_1e14_per_cm2": {"Ag": 10.88}, "method": "Learned potentials made this structure. NEP89 quenched the two films, and PET-MAD relaxed them, and then, with every mass set to 25 u, melted the middle of the stack at 5000 K, held it at 3200 K for 4.5 ps, cooled it to 1400 K in 9 ps and then to 100 K, and relaxed it. r²SCAN at 500 eV (PAW, Γ point, dipole correction) then relaxed it for up to 12 steps, towards 0.12 eV/Å. Atoms tagged 0 stayed where the potentials put them, and those tagged 2 moved as one body. The undoped stacks' and crystalline oxides' values were calculated beforehand in the DFT code, with the same PAW files. A threshold shift is the vacuum step of a blank, which is the same stack with a layer of HfO₂, less this stack's. The blank's layer has as many cations as this one. What HSE06 adds to the blank is taken from a blank with eight. No cell was tested for whether bonds still join the silica to the hafnia.", "check_against_measurements": "At this dose the method failed its check. With La, Al and Y, mean shifts from the blank were 0.37 V off, where predicting no shift gives 0.29, though the three came out in the measured order. From the stack with no layer, which wasn't the check's zero, they were 0.20 V off. The measured values were interpolated or scaled from other doses, and the other elements and quantities are unchecked at this one. No measured shift was compared for Ag.", "limits": "There is no silicon channel, gate metal or fixed charge, and the layer was put at the interface by hand. The potentials have no explicit long-range electrostatics. PET-MAD's energies favour large dipoles more than r²SCAN's do, so it probably exaggerates differences between layers. The slab's free faces can set its gap. The melt's height is fixed by an assumed volume for each oxide, which the added thickness mostly repeats.", "note": "This is one small glass. Its step scatters from glass to glass by 0.6 to 1.2 V, depending on the layer, so only the mean of many is a prediction. A state's shares are as the DFT code divides it among the atoms, and another division would give other shares.", "zero_of_the_shifts": "The blank only adds HfO₂ to HfO₂, which should shift nothing, yet its vacuum step lies 0.41 ± 0.05 V from that of the stack with no layer, for an unknown cause. So the zero of these shifts is unsure by about that much, and those from the blank were mostly more negative than the measured ones.", "threshold_shift_of_all_cells_V": {"mean": -1.134, "standard_error": 0.082, "cells": 111, "mean_from_the_stack_with_no_layer": -0.73}, "r2SCAN": {"vacuum_step_hafnia_less_silica_eV": -0.897, "slab_gap_eV": 1.765, "highest_filled_state_shares": {"Si": 0.0, "O": 0.45, "Hf": 0.02, "Ag": 0.53}, "lowest_empty_state_shares": {"Si": 0.02, "O": 0.35, "Hf": 0.02, "Ag": 0.6}, "threshold_shift_V": -1.331, "largest_force_left_eV_per_angstrom": 0.372, "dopants": {"Ag": {"effective_coordination_number": 2.38, "oxygen_bond_angstrom": 2.225, "share_of_its_oxygens_on_Si": 0.48, "share_of_its_oxygens_on_Hf": 0.71}}, "Si_O_Si_bridges": 43, "oxygens_on_one_Si": 10, "O_O_bonds": 0}, "structure_from_the_learned_potentials": {"cell_angstrom": [10.5, 10.5, 30.0], "elements": "Si O O O O O O Si O Si O O Si O Si Si O O O O O O O Si O Si Si Si O Si O O Si O Si O O O Si Si O O O O O O Si Si O O O O O O Si Si O O O O O Si Si O O O O Si O Si O Si O Hf Hf O Hf Hf Hf O O Hf Hf O O Hf Hf O Hf O O O O O O O Hf O Hf Hf O O O Hf O O O O O O Hf O O Hf O O O Hf O O O Hf O O O Hf O Hf O O O O O O O Hf Hf O Hf Hf O O O O Ag O Ag Ag Ag Ag Ag O O Ag Ag O O Ag Ag O Ag Ag", "tags": "000101010101000101100110101010011100000101101001111000110010110010111110122221212221221211212122211112212211221111111222222112211121212112212111111111111111111111", "positions_angstrom": [[4.192, 7.309, 6.501], [10.113, 2.678, 7.177], [5.676, 0.878, 5.379], [5.505, 4.631, 11.895], [7.445, 2.252, 6.885], [6.114, 7.501, 14.713], [2.158, 2.069, 6.656], [5.773, 7.938, 13.197], [2.629, 6.923, 6.274], [1.013, 2.455, 12.532], [1.363, 6.406, 8.602], [2.677, 5.179, 10.906], [7.486, 5.762, 8.836], [6.693, 7.176, 8.722], [5.198, 10.013, 6.198], [8.421, 0.304, 10.043], [8.448, 8.192, 6.635], [7.554, 5.189, 10.311], [8.394, 5.145, 12.607], [10.499, 6.681, 6.234], [5.989, 3.708, 5.511], [3.998, 3.158, 10.235], [2.244, 7.666, 10.817], [3.377, 1.341, 7.451], [4.18, 7.693, 12.828], [1.363, 6.176, 6.974], [9.796, 10.448, 12.705], [5.959, 2.256, 6.261], [6.176, 9.475, 12.919], [1.162, 3.162, 7.337], [6.44, 9.789, 7.219], [8.365, 1.592, 18.895], [1.586, 6.277, 10.255], [9.655, 0.018, 11.068], [8.837, 1.728, 7.482], [5.156, 6.067, 6.142], [8.263, 9.516, 9.038], [6.666, 4.734, 7.882], [5.213, 7.354, 9.339], [10.042, 5.038, 12.25], [4.788, 8.552, 5.595], [8.361, 0.422, 13.314], [4.861, 5.819, 9.779], [4.737, 2.256, 7.362], [7.109, 0.537, 10.995], [1.644, 3.34, 8.893], [6.424, 5.077, 6.287], [6.897, 0.408, 12.618], [6.984, 9.948, 18.091], [6.041, 1.61, 13.268], [10.307, 3.442, 12.063], [8.926, 6.031, 8.152], [8.643, 1.626, 9.09], [3.774, 10.405, 6.867], [8.464, 0.161, 18.038], [6.996, 5.446, 11.795], [4.245, 7.67, 8.099], [7.83, 5.786, 5.787], [4.811, 8.417, 10.472], [1.404, 4.589, 6.651], [0.284, 5.602, 13.558], [3.502, 8.476, 11.491], [8.938, 6.659, 6.642], [8.978, 0.225, 6.87], [0.426, 1.056, 13.152], [2.813, 1.052, 8.949], [0.144, 5.857, 10.942], [2.565, 2.4, 9.841], [1.836, 1.996, 11.2], [4.237, 4.697, 10.734], [6.656, 6.981, 12.179], [8.029, 9.513, 7.427], [3.085, 3.261, 17.995], [9.568, 1.47, 24.194], [4.32, 9.304, 23.093], [0.822, 7.864, 24.618], [6.069, 1.468, 24.195], [1.266, 7.05, 17.887], [9.568, 6.72, 24.193], [4.295, 9.332, 21.082], [2.57, 8.187, 22.801], [7.818, 9.306, 23.096], [2.57, 6.716, 24.19], [5.599, 2.286, 19.97], [0.816, 5.424, 24.56], [0.819, 4.053, 23.092], [9.698, 5.3, 20.349], [7.814, 5.426, 24.567], [2.504, 6.426, 20.659], [7.814, 9.4, 20.899], [7.82, 2.618, 24.62], [0.472, 6.832, 20.934], [6.07, 2.939, 22.805], [2.423, 8.078, 19.457], [7.82, 7.868, 24.621], [4.318, 7.865, 24.619], [7.818, 4.056, 23.094], [0.822, 6.037, 16.286], [6.269, 5.97, 20.434], [5.983, 9.529, 19.92], [10.109, 4.023, 18.731], [2.569, 2.936, 22.799], [4.317, 2.615, 24.619], [1.421, 4.673, 14.951], [7.814, 0.177, 24.569], [9.557, 0.217, 22.609], [8.004, 3.744, 17.08], [9.539, 9.654, 18.699], [0.822, 2.615, 24.618], [2.565, 0.212, 22.608], [2.62, 10.07, 20.319], [9.923, 7.02, 18.65], [5.859, 7.698, 19.531], [1.521, 3.244, 19.207], [4.306, 5.572, 20.776], [3.356, 5.136, 15.313], [2.046, 3.188, 13.513], [0.82, 9.303, 23.092], [9.568, 8.191, 22.805], [6.064, 0.216, 22.609], [0.816, 0.174, 24.562], [4.319, 4.054, 23.092], [2.566, 5.462, 22.607], [8.924, 0.748, 16.6], [5.786, 2.285, 17.393], [6.069, 6.717, 24.194], [6.063, 5.465, 22.607], [7.008, 3.202, 18.838], [0.737, 9.526, 20.966], [6.148, 5.038, 18.692], [4.32, 0.174, 24.564], [0.65, 1.753, 18.176], [6.07, 8.19, 22.805], [1.998, 5.488, 18.968], [9.557, 5.466, 22.608], [9.656, 2.626, 17.084], [4.286, 1.805, 18.639], [9.569, 2.941, 22.805], [2.569, 1.467, 24.192], [9.562, 8.388, 20.306], [4.319, 5.423, 24.563], [2.572, 1.58, 20.006], [7.827, 4.228, 20.697], [0.834, 4.098, 21.004], [4.581, 5.021, 17.133], [0.3, 3.261, 15.673], [2.504, 10.138, 14.035], [4.618, 3.902, 14.023], [0.628, 8.568, 15.044], [6.084, 1.938, 15.372], [3.994, 1.479, 12.486], [8.242, 6.782, 20.568], [3.091, 9.936, 11.938], [1.356, 10.46, 17.355], [8.482, 5.859, 17.376], [4.217, 10.317, 18.827], [10.141, 8.977, 13.263], [6.501, 8.658, 16.44], [3.56, 7.41, 15.42], [1.97, 8.562, 16.654], [9.512, 1.392, 20.756], [8.638, 7.449, 14.07]]}, "structure_after_r2SCAN": {"cell_angstrom": [10.5, 10.5, 30.0], "elements": "Si O O O O O O Si O Si O O Si O Si Si O O O O O O O Si O Si Si Si O Si O O Si O Si O O O Si Si O O O O O O Si Si O O O O O O Si Si O O O O O Si Si O O O O Si O Si O Si O Hf Hf O Hf Hf Hf O O Hf Hf O O Hf Hf O Hf O O O O O O O Hf O Hf Hf O O O Hf O O O O O O Hf O O Hf O O O Hf O O O Hf O O O Hf O Hf O O O O O O O Hf Hf O Hf Hf O O O O Ag O Ag Ag Ag Ag Ag O O Ag Ag O O Ag Ag O Ag Ag", "tags": "000101010101000101100110101010011100000101101001111000110010110010111110122221212221221211212122211112212211221111111222222112211121212112212111111111111111111111", "positions_angstrom": [[4.192, 7.309, 6.501], [10.113, 2.678, 7.177], [5.676, 0.878, 5.379], [5.506, 4.652, 11.906], [7.445, 2.252, 6.885], [6.072, 7.314, 14.566], [2.158, 2.069, 6.656], [5.723, 7.874, 13.084], [2.629, 6.923, 6.274], [0.92, 2.379, 12.503], [1.363, 6.406, 8.602], [2.677, 5.229, 10.926], [7.486, 5.762, 8.836], [6.693, 7.176, 8.722], [5.198, 10.013, 6.198], [8.367, 0.308, 10.02], [8.448, 8.192, 6.635], [7.566, 5.143, 10.29], [8.399, 5.184, 12.595], [10.499, 6.681, 6.234], [5.989, 3.708, 5.511], [3.954, 3.17, 10.274], [2.188, 7.708, 10.799], [3.377, 1.341, 7.451], [4.126, 7.642, 12.766], [1.363, 6.176, 6.974], [9.652, 10.433, 12.66], [5.959, 2.256, 6.261], [6.116, 9.422, 12.916], [1.162, 3.162, 7.337], [6.44, 9.789, 7.219], [7.802, 1.632, 18.701], [1.569, 6.293, 10.253], [9.596, 0.042, 11.037], [8.837, 1.728, 7.482], [5.156, 6.067, 6.142], [8.263, 9.516, 9.038], [6.666, 4.734, 7.882], [5.213, 7.354, 9.339], [10.036, 5.027, 12.211], [4.788, 8.552, 5.595], [8.223, 0.452, 13.232], [4.863, 5.813, 9.775], [4.737, 2.256, 7.362], [7.016, 0.476, 10.915], [1.644, 3.34, 8.893], [6.424, 5.077, 6.287], [6.762, 0.368, 12.527], [6.504, 9.975, 17.82], [5.873, 1.562, 13.111], [10.254, 3.417, 12.053], [8.926, 6.031, 8.152], [8.643, 1.626, 9.09], [3.774, 10.405, 6.867], [7.953, 0.251, 17.786], [7.007, 5.447, 11.762], [4.245, 7.67, 8.099], [7.83, 5.786, 5.787], [4.781, 8.424, 10.453], [1.404, 4.589, 6.651], [0.384, 5.564, 13.457], [3.463, 8.505, 11.461], [8.938, 6.659, 6.642], [8.978, 0.225, 6.87], [0.311, 0.997, 13.131], [2.813, 1.052, 8.949], [0.12, 5.838, 10.894], [2.547, 2.384, 9.862], [1.757, 1.969, 11.179], [4.223, 4.708, 10.745], [6.635, 6.996, 12.035], [8.029, 9.513, 7.427], [2.476, 3.306, 17.484], [9.115, 1.427, 23.858], [3.867, 9.26, 22.758], [0.368, 7.821, 24.282], [5.616, 1.425, 23.859], [0.837, 7.1, 17.688], [9.115, 6.676, 23.857], [3.805, 9.27, 20.757], [2.117, 8.144, 22.465], [7.365, 9.263, 22.761], [2.116, 6.673, 23.854], [4.928, 2.819, 19.644], [0.363, 5.381, 24.224], [0.366, 4.01, 22.756], [9.237, 5.334, 20.062], [7.361, 5.383, 24.231], [2.112, 6.607, 20.425], [7.368, 9.418, 20.594], [7.367, 2.575, 24.285], [0.032, 6.863, 20.611], [5.616, 2.896, 22.469], [1.981, 8.196, 19.159], [7.367, 7.824, 24.285], [3.865, 7.822, 24.283], [7.364, 4.013, 22.759], [0.581, 6.027, 16.112], [5.854, 6.075, 20.153], [5.531, 9.592, 19.669], [9.611, 4.142, 18.365], [2.116, 2.893, 22.464], [3.864, 2.572, 24.283], [1.314, 4.607, 14.928], [7.361, 0.134, 24.233], [9.104, 0.174, 22.274], [7.492, 3.793, 16.735], [9.061, 9.74, 18.4], [0.368, 2.572, 24.282], [2.111, 0.169, 22.272], [2.179, 10.182, 20.034], [9.448, 7.088, 18.329], [5.454, 7.781, 19.199], [0.999, 3.343, 18.852], [3.891, 5.793, 20.447], [3.186, 5.326, 15.169], [1.968, 3.042, 13.55], [0.366, 9.26, 22.757], [9.115, 8.148, 22.47], [5.611, 0.173, 22.273], [0.363, 0.131, 24.226], [3.866, 4.011, 22.756], [2.112, 5.419, 22.272], [8.373, 0.849, 16.339], [5.357, 2.292, 17.175], [5.616, 6.673, 23.858], [5.61, 5.422, 22.271], [6.56, 3.296, 18.58], [0.293, 9.568, 20.631], [5.907, 5.232, 18.361], [3.866, 0.13, 24.229], [0.045, 1.783, 17.964], [5.617, 8.146, 22.47], [1.578, 5.554, 18.79], [9.104, 5.423, 22.272], [9.161, 2.712, 16.752], [3.766, 2.022, 18.334], [9.116, 2.897, 22.47], [2.116, 1.424, 23.856], [9.104, 8.438, 19.979], [3.866, 5.38, 24.228], [2.066, 1.71, 19.678], [7.387, 4.249, 20.397], [0.291, 4.03, 20.672], [4.381, 5.293, 16.907], [-0.087, 3.311, 15.431], [2.474, 10.129, 13.964], [4.917, 4.385, 14.223], [0.469, 8.605, 14.838], [5.866, 1.914, 15.207], [3.821, 1.974, 13.144], [7.811, 6.828, 20.311], [3.152, 9.975, 11.949], [0.843, 10.509, 17.157], [7.979, 6.005, 16.937], [3.845, 10.541, 18.672], [9.894, 8.917, 13.15], [6.225, 8.462, 16.335], [3.316, 7.618, 15.286], [1.645, 8.632, 16.512], [9.459, 1.382, 20.354], [8.413, 7.537, 14.347]]}, "run_times": ["melt and quench of 2 cells with the learned potential PET-MAD, 64 runs (162 atoms): 2,714 to 6,648 s each on 4 vCPUs (AMD EPYC, Intel Xeon).", "r²SCAN relaxation, 126 runs (162 atoms): 126 to 1,139 s each on 16 vCPUs (AMD EPYC, Intel Xeon).", "HSE06 single point, 3 runs (162 atoms): 479 to 527 s each on 16 vCPUs (AMD EPYC)."]}